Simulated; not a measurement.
{"formula": "MgRh2RuO6", "space_group": "R3", "property": "lattice thermal conductivity", "of": {"temperature_K": 300}, "method": {"name": "the phonons' Boltzmann equation with three-phonon, four-phonon and isotope scattering but none by spins, and wave-like tunnelling between branches, on forces from r²SCAN", "program": "The DFT code, phono3py 4.13 and FourPhonon 1.3, with our own scripts for the force constants", "known_error": "Our test against measurement left out runs that failed such a check."}, "notes": ["The crystal is taken as perfectly ordered, and any mixing of its elements on one kind of site, as in a solid solution, would usually lower the conductivity, and greatly if their masses differ widely.", "The forces are those of the ferromagnetic state that was calculated, at 0 K. Heat that the spins carry is left out, and so is their scattering of phonons. That scattering would lower the lattice's part, above all where the spins are disordered. In our test at 300 K, MnF₂, MnO and MnTe, and NiO and Fe₂O₃ with a U, came out at 0.7 to 1.4 times their measured conductivities, but Cr₂O₃ at 3.4 times.", "An element's sites are numbered in the order in which the structure lists them.", "Wavevectors q are in the reciprocal axes of the conventional cell.", "The remaining notes are on the crystal's structure and ground state.", "r²SCAN can choose the wrong magnetic order, or give one to a crystal that really has none."], "caution": "Some of these results are doubtful; see the notes after them.", "values": {"conductivity_W_per_m_K": null}, "structure": {"cell": {"a": 5.099, "c": 13.978}, "sites": [["Mg", "3a", 0, 0, 0], ["Rh", "3a", 0, 0, 0.1978], ["Rh", "3a", 0, 0, 0.7021], ["Ru", "3a", 0, 0, 0.5087], ["O", "9b", 0.0007, 0.698, 0.6024], ["O", "9b", 0.0069, 0.3148, 0.1047]], "relaxed_in": "r²SCAN", "starting_structure": "a calculated one from the Alexandria database"}, "ground_state": {"method": "r²SCAN", "program": "dft", "energy_above_hull_meV_per_atom": 40, "magnetic_order": "ferromagnetic"}, "notes_on_the_results": {"notes": ["The conductivity isn't settled, since the fitted force constants miss the harmonic forces by 7.6%, where the limit is 5%. That is a failure of the fit, which in a magnet or a metal can come of the electrons changing their state as the atoms move.", "The fitted force constants miss the cubic forces by 31.3%, where the limit is 25%. That is a failure of the fit, which in a magnet or a metal can come of the electrons changing their state as the atoms move. The solution itself came to 6.07 W/(m K), as a mean over directions. That and the figures below may be far off, and count as no values. The force constants were fitted to the forces in 142 randomly displaced supercells, without the long-range forces of Born charges, for which the crystal's gap in r²SCAN is too narrow.", "By direction, the solution came to 5.16 W/(m K) in the plane of a and b, and 7.89 along c.", "The heat capacity is 2.93 MJ/(m³ K). In displacements as large as classical thermal motion's, the cubic forces are 16% of the harmonic ones. The strongest bonds set that figure, which says little of a loosely held atom. Over all the modes, most of which carry little heat, the phonons' widths are on average 1.7% of their frequencies. Four-phonon collisions make 9% of the scattering of those that carry the heat.", "Half of the heat is carried by phonons below 75 cm⁻¹, and nine tenths below 170, in a spectrum that reaches 631 and whose widest gap runs from 250 to 295. Half is carried by free paths of over 32 nm, in modes that hold 0.64% of the heat capacity. Half is carried by phonons that are faster than 4.0 km/s, and half by those that live longer than 7.2 ps. These medians follow whichever modes still carry the heat, so more scattering can raise them.", "By frequency, in steps of 25 cm⁻¹ from zero, the shares of the heat are 3, 17, 25, 21, 15, 6, 3, 3 and 3%, with 4% above 225. By branch, counted from the lowest at each wavevector, the first 6 carry 18, 30, 40, 2, 1 and 2%, and the other 24 together 7%.", "These are the 8 modes with the largest shares of the heat on this mesh of 1,089 wavevectors, each with its number of equivalent wavevectors, its frequency, speed and lifetime, and their joint share: branch 3 at q = (0, 0, 1/3), ×2, 50 cm⁻¹, 6.2 km/s, 87 ps, 9.3%; branch 3 at q = (1/11, 0, 0), ×6, 45 cm⁻¹, 6.5 km/s, 21 ps, 5.5%; branch 3 at q = (0, 1/11, 1/3), ×6, 75 cm⁻¹, 6.7 km/s, 17 ps, 4.8%; branch 2 at q = (1/11, 0, 0), ×6, 30 cm⁻¹, 4.3 km/s, 31 ps, 3.6%; branch 3 at q = (1/11, 0, 1/3), ×6, 72 cm⁻¹, 6.5 km/s, 11 ps, 2.8%; branch 2 at q = (1/11, 0, 1/3), ×6, 40 cm⁻¹, 4.0 km/s, 21 ps, 2.0%; branch 3 at q = (1/11, 1/11, 1/3), ×6, 100 cm⁻¹, 6.3 km/s, 9.0 ps, 1.7%; branch 1 at q = (1/11, 0, 0), ×6, 19 cm⁻¹, 3.5 km/s, 19 ps, 1.4%. The modes nearest Γ also stand for the longer waves that the mesh misses, so their shares, and those of the lowest frequencies, depend on the mesh.", "It would be 10% higher without four-phonon scattering, 1% higher with one isotope of each element, and 1% lower by relaxation times, which treat every collision as resisting the flow. Tunnelling between modes gives 4% of it, or 0.27 W/(m K), which is left out of the shares of the heat above. Our own correction for the longest sound waves, which phono3py's mesh samples poorly, gives 15% of the conductivity. In grains of 100 nm, whose walls scatter every phonon, it is 4.14 W/(m K), or 68% as much. That includes 0.27 W/(m K) of tunnelling, which was calculated again with the walls' scattering added to the modes' widths. Of the heat in those grains, tunnelling aside, half is carried below 94 cm⁻¹ and nine tenths below 195, and the lowest three branches carry 82%. With tunnelling, the conductivity within such a grain is 3.76 W/(m K) along a, 3.76 along b and 4.90 along c. Tunnelling isn't calculated again for the mean values without four-phonon scattering and with one isotope of each element, but is held at 0.27 W/(m K).", "By the fitted force constants, the lowest optical mode at Γ is 181 cm⁻¹, moving the atoms mostly perpendicular to c, with 44% of its kinetic energy on Ru, 30% on Rh (23% on Rh1) and 23% on O (15% on O2); and the lowest mode of the waves that double the cell, at q = (1/2, 0, 1/2), is 86 cm⁻¹, with 35% of its kinetic energy on Rh (25% on Rh2 and 10% on Rh1), 33% on Ru and 24% on O (12% on O1 and 12% on O2). A mode can be low because its atoms are heavy, so these shares needn't show which atom is held most loosely.", "A separate calculation of its harmonic spectrum, by frozen waves, found no imaginary mode at its own wavevectors.", "The remaining notes are on the crystal's structure and ground state.", "A distortion to a lower symmetry strains the crystal by up to 1.1% and shifts atoms by up to 0.04 Å, which is averaged out in the structure that is given.", "Without a U, the gap in r²SCAN of a compound with moments on an open d shell can be several times too narrow.", "The ground state leaves out spin–orbit coupling, which is strong on Ru, and can change or remove the moments, and with them the order and any gap."]}, "run_times": {"this_property": ["Drawing of randomly displaced supercells: 2 s on 4 vCPUs (AMD EPYC).", "r²SCAN single point, 146 runs (spin-polarised): from 18 s (30 atoms, 50 k-points) to 4.6 min (50 atoms, 98 k-points) on 16 vCPUs, summing to 3.0 h.", "phono3py and FourPhonon, phonon Boltzmann transport with three-phonon scattering and randomly sampled four-phonon processes, after a fit of force constants to given forces (10 atoms, 1,089 three-phonon q-points): 3.5 min on 16 vCPUs (AMD EPYC).", "Together these used 50 vCPU-hours."]}}